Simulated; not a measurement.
{"formula": "CoCl2", "space_group": "R-3m", "property": "the paramagnet's gap, local moment and mass enhancement, from its frontier d bands alone", "method": {"name": "DMFT on the frontier bands, starting from the crystal as relaxed in r²SCAN+U+rVV10 (U = 2.3 eV on Co)", "program": "w2dynamics 1.1.5; Quantum ESPRESSO 7.5; our DFT code; TRIQS 4.0.2", "settings": {"bands": "r2scan", "kelvin": 600}, "run_in": "r²SCAN+DMFT on the frontier bands at 600 K", "by_quantity": ["band gap: r²SCAN+DMFT on the frontier bands at 600 K, paramagnetic"], "in_general": "Dynamical mean-field theory, by quantum Monte Carlo without magnetic order, on only the r²SCAN d bands at the Fermi level, which must stand apart. U and J come from the constrained RPA, raised by 15% (PBEsol's by 30%) where only some d orbitals count. Only density–density terms are kept. Correlations between atoms, spin–orbit coupling and other bands, which may narrow a gap, are left out. Quantum ESPRESSO gives the bands, our DFT code U and J, w2dynamics the impurity's solution, and TRIQS the lattice sums. Our own scripts choose the bands, run the loop, fit the self-energy, and derive gaps, masses and γ.", "caveats": ["The gap is found from a self-energy that is continued from imaginary frequencies, so gaps that differ by under about 0.4 eV may differ only by noise.", "Whether and by how much the calculated U and J are raised was chosen here to suit measured gaps and heat capacities, perhaps including this crystal's."]}, "values": {"paramagnet's_state_by_DMFT_on_the_frontier_bands_(insulator_semimetal_bad_metal_damped_metal_or_Fermi_liquid)": "insulator", "paramagnet's_gap_by_DMFT_on_the_frontier_bands_in_eV": 3.1, "gap_clear_of_the_other_bands_in_DMFT_on_the_frontier_bands": true, "mass_enhancement_by_DMFT_on_the_frontier_bands": null, "electronic_heat_capacity_coefficient_γ_by_DMFT_on_the_frontier_bands_per_formula_unit_in_mJ/(mol_K²)": null, "paramagnet's_lasting_local_moment_along_one_axis_by_DMFT_on_the_frontier_bands_in_μB": 3.0, "instantaneous_local_moment_along_one_axis_by_DMFT_on_the_frontier_bands_in_μB": 3.0}, "structure": {"cell": {"a": 3.555, "c": 17.177}, "sites": [["Co", "3a", 0, 0, 0], ["Cl", "6c", 0, 0, 0.2559]], "relaxed_in": "r²SCAN+U+rVV10 (U = 2.3 eV on Co)", "starting_structure": "a measured one from the Crystallography Open Database"}, "notes_on_the_results": {"notes": ["DMFT of the paramagnet at 600 K, by w2dynamics and TRIQS on Co's d bands alone, which in Quantum ESPRESSO's r²SCAN (with PBEsol's pseudopotentials, remade without their model core charges) without spin are 1.92 eV wide and hold 7 electrons in five orbitals on each Co. The constrained RPA, by our DFT code, gives U = 5.1 and J = 0.57 eV. They aren't raised where all five orbitals count, so a like crystal in which fewer count is treated as more strongly correlated. Our DFT code gives the width as 2.21 eV, but the results rest on Quantum ESPRESSO's. Without spin, r²SCAN split the d orbitals of the high-spin salts Li₆MnCl₈, MnPS₃ and CoCl₂ about twice as far as PBEsol did.", "The paramagnet is an insulator, with a gap of 3.1 eV, where the bands have none. That counts these bands alone. In r²SCAN the nearest others lie 2.8 eV below the Fermi level and 3.9 eV above it, which is outside the gap if it opens evenly about that level.", "The number of electrons on each Co fluctuates by ±0.10. Electrons in each orbital, lowest level first (x lies along a, and z at right angles to a and b): t₂g 1.87 × 2; t₂g (dz²) 1.26; eg 1.00 × 2. The bands have 1.97, 1.97 and 0.54. Two of the orbitals exchange electrons with the neighbours too seldom to be sampled, and take the free ion's self-energy (Hubbard-I).", "Its moment is 3.00 μB at any instant, as a root mean square along one axis, and 2.99 μB of that lasts rather than being screened. The states peak at roughly −3.8, −2.9, −1.7, +1.6 and +3.5 eV from the middle of the gap. The gap is found from a self-energy that is continued from imaginary frequencies, so gaps that differ by under about 0.4 eV may differ only by noise."], "on_the_method": {"caveats": ["The paramagnet is an insulator, with a gap of 3.1 eV, where the bands have none. That counts these bands alone."]}}, "run_times": {"this_calculation": ["Quantum ESPRESSO, r²SCAN ground state and orbital-projected bands (3 atoms): 1.8 min on 16 vCPUs (AMD EPYC)."]}}